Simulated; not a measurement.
{"formula": "CaVF5", "space_group": "P2_1/c", "property": "magnetic ordering temperature, exchange couplings and magnons", "method": {"name": "r²SCAN+U (U = 1 eV on V) fit to collinear orders' energies, with a classical Monte Carlo", "program": "The DFT code and UppASD 6.0.2", "known_error": "On oxides and fluorides with a U it was mostly too low, and came within a quarter of the measured ordering temperature for 7 of 9 in our first test but only 1 of 11 in a second, where it gave 0.1 to 2 times the measured one, and it was far too high for a ferromagnetic iodide."}, "notes": ["These values belong to the calculated collinear order, which may well not be the real one, and another order would have others.", "The couplings are from the energies of collinear orders, with the relaxed crystal held. 25 runs were made, in cells of up to 56 atoms. The k-meshes have 16 to 36 points.", "The model leaves out anisotropy, which can hold a collinear order against a small gain.", "The Curie–Weiss temperature is much rougher than an ordering temperature, and can have the wrong sign where couplings compete.", "A coupling's neighbours are the number of such pairs that an atom of its first site has, on average.", "With the same couplings, quantum spins S would have mean-field and Curie–Weiss temperatures (S + 1)/S times as large as these classical ones.", "With a U the couplings and magnons may still be too strong. Classical spins order too low, which can hide that in the temperature.", "The remaining notes are on the crystal's structure and ground state.", "In our tests on five chlorides and bromides, the gap in r²SCAN with a U was up to 1.5 eV too narrow. We have tested no fluoride, whose gap may be several eV too narrow.", "r²SCAN+U can choose the wrong magnetic order, or give one to a crystal that really has none."], "caution": "Some of these results are doubtful; see the notes after them.", "values": {"neel_temperature_K": null, "mean_field_temperature_K": 8.5, "curie_weiss_temperature_K": -7.8, "model_keeps_the_order": false, "magnon_bandwidth_meV": null, "mean_spins_with_what_they_induce_μB": {"V": 2.0}, "chief_couplings": [{"pair": "V–V", "distance_Å": 3.82, "neighbours": 2, "spins": "opposed", "J_meV": -1.08}, {"pair": "V–V", "distance_Å": 5.45, "neighbours": 2, "spins": "parallel", "J_meV": 0.01}, {"pair": "V–V", "distance_Å": 5.47, "neighbours": 1, "spins": "parallel", "J_meV": 0.03}, {"pair": "V–V", "distance_Å": 5.47, "neighbours": 2, "spins": "opposed", "J_meV": 0.01}, {"pair": "V–V", "distance_Å": 5.52, "neighbours": 2, "spins": "opposed", "J_meV": 0.01}, {"pair": "V–V", "distance_Å": 5.6, "neighbours": 1, "spins": "parallel", "J_meV": 0.0}, {"pair": "V–V", "distance_Å": 6.39, "neighbours": 1, "spins": "parallel", "J_meV": 0.01}, {"pair": "V–V", "distance_Å": 6.5, "neighbours": 1, "spins": "parallel", "J_meV": 0.01}, {"pair": "V–V", "distance_Å": 7.46, "neighbours": 2, "spins": "opposed", "J_meV": 0.01}, {"pair": "V–V", "distance_Å": 7.52, "neighbours": 2, "spins": "opposed", "J_meV": 0.0}, {"pair": "V–V", "distance_Å": 7.64, "neighbours": 2, "spins": "parallel", "J_meV": 0.0}, {"pair": "V–V", "distance_Å": 7.67, "neighbours": 1, "spins": "parallel", "J_meV": 0.0}, {"pair": "V–V", "distance_Å": 7.71, "neighbours": 2, "spins": "parallel", "J_meV": 0.0}, {"pair": "V–V", "distance_Å": 7.76, "neighbours": 1, "spins": "parallel", "J_meV": 0.0}]}, "structure": {"cell": {"a": 5.447, "b": 10.133, "c": 7.644, "beta": 110.15}, "sites": [["Ca", "4e", 0.0357, 0.0208, 0.2569], ["V", "4e", 0.3892, 0.2467, 0.5995], ["F", "4e", 0.0984, 0.1219, 0.5562], ["F", "4e", 0.1395, 0.1128, 0.0002], ["F", "4e", 0.3258, 0.6396, 0.3627], ["F", "4e", 0.3553, 0.1934, 0.3403], ["F", "4e", 0.389, 0.6023, 0.803]], "relaxed_in": "r²SCAN+U (U = 1 eV on V)", "starting_structure": "a calculated one from the Alexandria database"}, "ground_state": {"method": "r²SCAN+U", "program": "dft", "energy_above_hull_meV_per_atom": 0, "magnetic_order": "antiferromagnetic"}, "notes_on_the_results": {"notes": ["They are fitted to E = −Σ J e·e over pairs of unit vectors, so a positive J favours parallel spins. There are 15 couplings, out to 7.8 Å, which take in those of longer bonds. Of the couplings, 1 is too small to tell from none, and taken as none. The fit has no separate term for one bond within that reach, at 7.66 Å, so its coupling is either missing or taken in by others. The fit misses the energies by 0.00 meV per spin, where those energies span 2.2 meV per spin.", "All of one atom's couplings add up to: V +2.17 meV. In such a sum each counts as positive where it favours this order. In the model, parallel spins lie 2.1 meV per spin above this order, with the structure held.", "Cooled in UppASD, the model ends in another collinear order, 0.01 meV per spin below this order. That gain is 1.0% of the cooled state's energy. In that state the V–V pairs at 5.47 Å that are opposed in this order have a mean cosine of +1.00, and the V–V pairs at 7.46 Å that are opposed in this order have a mean cosine of +1.00.", "In a classical Monte Carlo (UppASD) the cooled state orders at 1.3 K, against 8.5 K in mean field. Since that state isn't the collinear order that was calculated, only the mean-field figure, which is nearly the same for both, is given as a value. Its couplings of over a twentieth of the strongest join the spins only into chains. The Monte Carlo's figure then rests on what little holds the order together, and on the shape of the sample that was simulated, so it isn't given as a value. Whether and where the real crystal orders would also depend on quantum fluctuations and on the anisotropy, which is left out."]}, "run_times": {"this_property": ["r²SCAN+U single point, 25 runs (spin-polarised): from 13 s (28 atoms, 36 k-points) to 41 s (56 atoms, 20 k-points) on 16 vCPUs, summing to 12 min.", "UppASD, classical Heisenberg Monte Carlo temperature scan with the model's ground state (4 spins and 44 couplings per cell, supercells of some thousands of spins): 37 s on 16 vCPUs (AMD EPYC).", "Together these used 3.3 vCPU-hours."]}}